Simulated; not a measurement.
{"fragment": "SiH3Cl", "formula": "SiH3Cl", "face": "NiSi₂(111)", "about": "Part of a network of reactions for the thermal atomic layer deposition of NiSi2 on itself. The slab was cut from the crystal at rev-vdW-DF2's lattice (a = 5.437 Å), and is 10.9 Å thick, with its lowest 50% of atoms held and Si outermost. In rev-vdW-DF2 it had the lowest surface energy of 18 endings of 9 low-index faces that aren't polar, each in its smallest cell, at chemical potentials midway between those of the film's equilibria with its two neighbouring solids. In rev-vdW-DF2's tests of this slab with Cl, CO and an adatom, a finer k-mesh than the energies' moved an energy of adsorption by up to 0.02 eV (2.5%), a wider cell (where the site was the same) by 0.009 eV (1.1%), and more held layers by 0.01 eV (1.2%), where the percentages are of those energies' mean size.", "method": "Plane-wave PAW DFT. rev-vdW-DF2 made the structures and vibrations, from starts that learned potentials proposed, and r²SCAN+rVV10, optB88-vdW and RPBE are single points on those structures. optB88-vdW is close kin to rev-vdW-DF2, so their agreement shows little, and RPBE has no dispersion, so it binds large fragments too weakly. A star marks what is adsorbed. Each fragment is alone in its cell on a clean face, where a film that grows is crowded and rough. Energies are electronic, with no zero-point energy unless they say so. The slab is Ni36Si72, with its lowest 54 atoms held, in a cell of 1.15 nm² by 30 Å, with a dipole correction. Its k-mesh is 2×2 shifted for structures and 3×3 shifted for energies, which are extrapolated from a Gaussian smearing of 0.2 eV. Each energy had a search for lower electronic states. rev-vdW-DF2's also tested for a magnet, and the other methods have spin only where it found one. Free molecules and solids were relaxed in rev-vdW-DF2 too, in cells and meshes of their own, and each method has one cutoff for them and the slab. Atoms count as bonded within 1.22 times the sum of their covalent radii plus 0.1 Å, and hollows of different stacking aren't told apart. Wavenumbers are with the slab held still, so by the reduced mass the stretch of a bond to one of its atoms is too low, by up to about half where that atom is much the lighter.", "search": "The learned potential PET-MAD relaxed 40 starts, which were made by bringing the free molecule down onto the face, so a form that lies behind a barrier isn't among them. It then tried 16 changes to the lowest. Another learned potential relaxed 96 more starts. DFT relaxed 5 of the proposed structures.", "known_errors": ["Against 9 binding energies of H, O and small molecules on Ru, Rh and Ir, derived from measurements, the mean absolute error was 0.33 eV (29% of the mean size) in rev-vdW-DF2, 0.49 (43%) in r²SCAN+rVV10, 0.33 (29%) in optB88-vdW and 0.29 (25%) in RPBE. In rev-vdW-DF2, all of them were too strong. RPBE's error is mostly that of NH₃ and two alkanes, which it binds too weakly or not at all. In rev-vdW-DF2, 7 differences between them of over 0.2 eV (0.61 on average) were 25% off, and 100% had the right sign. So rev-vdW-DF2 missed our pass mark (0.2 eV and 25%, with differences under 50% off and 85% right in sign). Trends between faces are barely tested. No measured case had a halogen, a precursor or a large ligand, or was on Mo or a compound.", "A random 75 early fragments were searched again, about three times as hard and from another seed. In rev-vdW-DF2 that found a state over 0.1 eV lower (3% of a mean formation energy) in 6 of them, by at most 0.8 eV. The larger ones among them had had about 50 to 65 starts on PET-MAD, where later ones have 112."], "adsorption_energy_eV": {"reaction": "SiH3Cl(g) → SiH3Cl*", "rev-vdW-DF2": -0.29, "r²SCAN+rVV10": -0.3, "optB88-vdW": -0.36, "RPBE": 0.15, "range": "0.51 eV, 185% of their mean size (0.07 eV without RPBE)", "signs": "differ, but only by RPBE's"}, "formation_energy_eV": {"reaction": "SiH4(g) + HCl(g) → SiH3Cl* + H2(g)", "rev-vdW-DF2": -1.05, "r²SCAN+rVV10": -1.09, "optB88-vdW": -1.15, "RPBE": -0.54, "range": "0.61 eV, 64% of their mean size (0.10 eV without RPBE)", "signs": "agree"}, "desorption": {"about": "Whole, by detailed balance with an ideal gas, assuming that every collision sticks with no barrier, on 15 sites a nm². It may react sooner. The adsorbate's atoms vibrate harmonically on a rigid slab, with imaginary modes and those under 50 cm⁻¹ raised to that, which understates the entropy of what is loosely bound.", "°C": [200, 300, 400], "rev-vdW-DF2_zero_point_change_on_adsorbing_eV": 0.02, "free_energy_of_adsorption_at_10_Pa_eV": {"rev-vdW-DF2": [0.79, 1.0, 1.2], "r²SCAN+rVV10": [0.78, 0.99, 1.2], "optB88-vdW": [0.72, 0.93, 1.13]}, "log10_rate_constant_per_s": {"rev-vdW-DF2": [12.4, 12.7, 12.9], "r²SCAN+rVV10": [12.3, 12.7, 12.9], "optB88-vdW": [11.6, 12.1, 12.4], "range": [0.8, 0.6, 0.5]}, "unbound_at_this_structure_or_too_weakly_bound_for_a_rate_in": ["RPBE"]}, "in_rev-vdW-DF2": {"bonded": "no bond to the slab", "bonds_to_the_slab_Å": "none, and the nearest contact is 3.46 Å", "own_bonds_Å": {"Si1–H2": 1.49, "Si1–H3": 1.49, "Si1–H4": 1.49, "Si1–Cl5": 2.08}, "bader_charge_e": -0.03, "bader_charges_e": {"Si1": 2.68, "H2": -0.65, "H3": -0.65, "H4": -0.64, "Cl5": -0.77}, "work_function_eV": {"clean": 4.74, "with_it": 4.61}, "largest_move_of_a_slab_atom_Å": 0.01, "wavenumbers_cm-1": "19 27 33 47 71 158 510 630 632 900 907 920 2165 2180 2191", "poses_and_their_eV_above_it_on_the_structures_mesh": [["no bond to the slab", 0.0], ["no bond to the slab", 0.02]], "structure_Å": "Si1 0.00 0.00 3.48; H2 1.11 0.76 2.85; H3 -0.12 -1.35 2.87; H4 0.19 -0.09 4.95; Cl5 -1.77 1.03 3.13"}, "run_times": ["a search for a fragment's poses with the learned potential PET-MAD (113 atoms): 447 s on 16 vCPUs (AMD EPYC).", "relaxations with a learned potential, and not DFT (113 atoms): 12 s on one shared H100.", "rev-vdW-DF2 relaxation of a slab, 6 runs (108 to 113 atoms): 33 to 291 s each on 16 vCPUs (AMD EPYC).", "rev-vdW-DF2 single point on a slab, with a search for lower electronic states, 3 runs (108 to 113 atoms): 26 to 507 s each on 16 vCPUs (AMD EPYC).", "r²SCAN+rVV10 single point on a slab, with a search for lower electronic states, 2 runs (108 to 113 atoms): 154 to 308 s each on 16 vCPUs (AMD EPYC).", "optB88-vdW single point on a slab, with a search for lower electronic states, 2 runs (108 to 113 atoms): 47 to 71 s each on 16 vCPUs (AMD EPYC).", "RPBE single point on a slab, with a search for lower electronic states, 2 runs (108 to 113 atoms): 34 to 65 s each on 16 vCPUs (AMD EPYC).", "rev-vdW-DF2 force constants of an adsorbate by finite differences in the DFT code (113 atoms): 552 s on 16 vCPUs (AMD EPYC)."]}